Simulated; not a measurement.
{"formula": "FrAm(SO4)2", "space_group": "P-1", "property": "effective masses", "method": {"name": "r²SCAN without spin–orbit coupling or phonons, as the bare bands' conductivity masses, averaged over each edge's carriers at 300 K", "program": "The DFT code and BoltzTraP2 26.3.1"}, "notes": ["A carrier's mass is the harmonic mean over directions.", "The distance to the next band is the least at one k-point, among the states within 0.1 eV of the edge.", "A density-of-states mass is that of one band with both spins which would hold as many carriers.", "The moments are held in their order, which a real crystal may have lost at 300 K. Another order, even of nearly the same energy, can halve or double a heavy mass.", "Values are capped at 50 mₑ. A heavier mass is only rough, and the interpolation's noise can make it far too light.", "In reality an actinide's 5f bands are much changed by spin–orbit coupling and by correlation, which are left out, so the figures for any edge that is made of them are only a rough guide.", "Coordinates of k are in the reciprocal axes of the conventional cell.", "The remaining notes are on the crystal's structure and ground state.", "Nearly all the compounds of Am and Fr from which the hull is built are copies of like elements' compounds, so a missing competing phase is likelier than usual.", "A partly filled 5f shell has several states in r²SCAN, and a calculation can end in one that is up to 0.1 eV per atom above the lowest, with another gap and another ranking of the magnetic orders. An order of the 5f electrons can distort a crystal far more here than it really does: in our tests it strained a cubic one by 3.5%. In our tests against measurement, r²SCAN bound trivalent americium too weakly, by about 0.8 eV for each Am atom, and tetravalent by 0.4. So it can make americium divalent where it really isn't.", "The ground state's moments on americium are the spins alone, without the orbital moments that spin–orbit coupling brings. In trivalent americium, the usual kind, the orbital moment cancels the spin, so americium may really have no moment.", "r²SCAN puts the filled 5f levels of americium too high and the empty ones too low, so the real gap may be much wider than r²SCAN's, as it was by 1.5 to 2 eV in our tests of three dioxides.", "The ground state's two gaps alone don't show whether spin–orbit coupling has inverted the bands.", "With spin–orbit coupling a gap in r²SCAN is usually too narrow, unless the bands are inverted, so it needn't be nearer the real one than the gap without.", "r²SCAN can choose the wrong magnetic order, or give one to a crystal that really has none."], "caution": "Some of these results are doubtful; see the notes after them.", "values": {"electron_mass_mₑ": "over 50", "electron_masses_by_direction_mₑ": {"at 9° from the normal to the bc plane": 39, "at 9° from b": 42, "along c": "over 50"}, "electron_density_of_states_mass_mₑ": 18, "effective_density_of_conduction_states_at_300_K_per_cm3": 1.8e+21, "conduction_bottom_at": "near k = (0.15, 0.17, 0.09)", "distance_to_the_next_conduction_band_of_its_spin_eV": 3.39, "distance_to_the_conduction_bottom_of_the_other_spin_eV": 2.56, "hole_mass_mₑ": 9.8, "hole_masses_by_direction_mₑ": {"at 4° from b": 4.7, "at 4° from the normal to the bc plane": 11, "along c": "over 50"}, "hole_density_of_states_mass_mₑ": 5.7, "effective_density_of_valence_states_at_300_K_per_cm3": 3.4e+20, "valence_top_at": "zone-boundary point k = (0.5, 0, 0)", "distance_to_the_next_valence_band_of_its_spin_eV": 0.03, "distance_to_the_valence_top_of_the_other_spin_eV": 1.79}, "structure": {"cell": {"a": 5.227, "b": 5.317, "c": 9.126, "alpha": 90.33, "beta": 90.28, "gamma": 117.83}, "sites": [["Fr", "1a", 0, 0, 0], ["Am", "1b", 0, 0, 0.5], ["S", "2i", 0.3483, 0.6601, 0.2847], ["O", "2i", 0.123, 0.3847, 0.3432], ["O", "2i", 0.3029, 0.8943, 0.349], ["O", "2i", 0.3337, 0.6606, 0.1259], ["O", "2i", 0.3626, 0.299, 0.6652]], "relaxed_in": "r²SCAN", "starting_structure": "a guess, made by putting other elements into another crystal's structure, with its cell estimated from like compounds, by learned potentials and a fit to DFT's volumes"}, "ground_state": {"method": "r²SCAN", "program": "dft", "energy_above_hull_meV_per_atom": 0, "magnetic_order": "ferromagnetic", "kind_of_order_is_decided_in_this_method": false}, "notes_on_the_results": {"notes": ["Electrons, whose edge lies at a point near k = (0.15, 0.17, 0.09): 38.6 mₑ at 9° from the normal to the bc plane, 42.3 at 9° from b and 3300 along c, with a harmonic mean of 60. Their density-of-states mass, that of one band with both spins which would hold as many carriers as all their valleys do, is 17.5 mₑ. At the edge's own wavevector, the next band of its spin lies 4.16 eV higher. Among the states within 0.1 eV of the edge, that vertical distance falls to about 3.39 eV. The other spin's edge lies about 2.56 eV higher.", "Holes, whose edge lies at the zone-boundary point k = (0.5, 0, 0): 4.69 mₑ at 4° from b, 10.7 at 4° from the normal to the bc plane and 6700 along c, with a harmonic mean of 9.79. Their density-of-states mass, that of one band with both spins which would hold as many carriers as all their valleys do, is 5.66 mₑ. At the edge's own wavevector, the next band of its spin lies 0.15 eV lower. Among the states within 0.1 eV of the edge, that vertical distance falls to about 0.03 eV. The other spin's edge lies about 1.79 eV lower.", "HSE06 puts the conduction bottom at zone-boundary point k = (0.5, 0, −0.5), so the electrons' masses may differ from these.", "HSE06 puts the valence top at zone-boundary point k = (0.5, 0, −0.5), so the holes' masses may differ from these.", "The gap of these bands, 0.72 eV, is well under HSE06's, 3.41, so their edges may be other states than the real ones, or have other shapes.", "The remaining notes are on the crystal's structure and ground state.", "The crystal's relaxation began in space group P-3 with 12 atoms in the primitive cell, and didn't keep that symmetry.", "The magnetic order is undecided, since the lowest states are too close to rank with confidence."], "on_the_method": {"known_error": "We have no test on magnets or on bands as narrow as its electrons' and holes', whose masses depend strongly on the functional, and whose real carriers often hop as small polarons."}}, "run_times": {"this_property": ["r²SCAN single point with band energies, 5 runs (12 atoms, 168 k-points, spin-polarised): from 46 s to 1.7 min (both of those: bands at 320 k-points) on 16 vCPUs, summing to 6.5 min.", "BoltzTraP2, band interpolation and Boltzmann transport (12 atoms, 4 bands, 212 irreducible k-points): 5 s on 4 vCPUs (AMD EPYC).", "Together these used 1.8 vCPU-hours."]}}